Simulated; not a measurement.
{"formula": "BaSrAg", "space_group": "Pbca", "property": "Bader charges", "method": {"name": "r²SCAN, with Bader's analysis of the density", "program": "our DFT code", "known_error": "In our tests on over 100 crystals, our DFT code's and VASP's mean charges of an element differed by 0.01 e in the median, and by about 0.3 e at most, in perchlorates, where our DFT code's match a calculation with all the electrons."}, "notes": ["A Bader charge is not an oxidation state: in a salt it's usually smaller, and in an alloy it also counts how the atoms share the space.", "Our own script averages the atoms' charges, and gives any maximum of the density on a bond between two like atoms of a non-metal or metalloid to those atoms.", "Electrons between the atoms, as in an electride, count as an atom's unless the density has a maximum there."], "structure": {"cell": {"a": 7.943, "b": 15.347, "c": 8.429}, "sites": [["Ba", "8c", 0.1758, 0.2004, 0.1051], ["Sr", "8c", 0.0039, 0.5355, 0.7671], ["Ag", "8c", 0.2271, 0.5952, 0.4573]], "relaxed_in": "r²SCAN", "starting_structure": "a calculated one from the Alexandria database"}, "values": {"mean_charges_e": {"Ba": 0.93, "Sr": 1.04, "Ag": -1.97}, "mean_basin_volumes_Å3": {"Ba": 41.2, "Sr": 30.1, "Ag": 57.2}}, "ground_state": {"method": "r²SCAN", "program": "our DFT code", "energy_above_hull_meV_per_atom": 30, "magnetic_order": "none"}, "run_times": {"this_property": ["Our DFT code, r²SCAN single point with Bader charges (24 atoms, 100 k-points): 39 s on 16 vCPUs (AMD EPYC)."]}}